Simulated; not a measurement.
{"formula": "AgGa3As2Se2", "space_group": "P-4m2", "property": "point defect", "of": {"defect": "Nd on Ag's site"}, "method": {"name": "HSE06 supercell at one k-point, with the atoms held where r²SCAN left them after a search in PBEsol, and corrected for its size, with the 4f electrons of Nd held in the core, as many as Nd³⁺ has", "program": "VASP 6.6.1, with our DFT code for the band gap and the permittivities, and pydefect 0.10.1 for the correction", "known_error": "This sort of defect wasn't checked systematically, but donors' levels deeper than 0.1 eV were 0.3 eV from measured ones on average, and anion vacancies' 0.5 eV; any level at which the 4f shell of Nd gains or loses an electron is missing, and so is any charge that needs one."}, "notes": ["Charges from +2 to 0 were calculated, in a supercell of 64 atoms whose images lie 11.3 Å apart. There, at one mean-value k-point, away from Γ, VASP relaxed eight defect structures with PBEsol, and then, with r²SCAN, the best at each charge that the defect held. A relaxation stops, often at its first step in the second functional, once it is predicted to gain under 4 meV more in the first or 8 meV in the second, and that gain is counted. One that runs out of steps may have up to 50 meV left. The size correction (after Kumagai and Oba) uses a static permittivity of 10.4 to 11.9 by axis, from our DFT code's perturbation theory with r²SCAN. That functional gives this crystal a direct gap of only 0.45 eV, so the permittivity is a rough one, from a coarse k-mesh that avoids the points of high symmetry.", "Only the nearest neighbours are listed, so longer bonds may be left out.", "A shallow level's depth isn't the hybrid's own, since the model takes its mass and permittivity from the study in r²SCAN.", "The remaining notes are on the crystal's structure and ground state.", "r²SCAN puts Cu's and Ag's filled d levels too high, so such a compound's gap is typically 0.6 to 1.1 eV too narrow, and can close."], "caution": "Some of these results are doubtful; see the notes after them.", "structure": {"cell": {"a": 3.992, "c": 11.979}, "sites": [["Ag", "1a", 0, 0, 0], ["Ga", "1d", 0, 0, 0.5], ["Ga", "2f", 0.5, 0.5, 0.2637], ["As", "2g", 0, 0.5, 0.3815], ["Se", "2g", 0, 0.5, 0.855]], "relaxed_in": "r²SCAN", "starting_structure": "a calculated one, made by putting other elements into a structure from the Materials Project or the Crystallography Open Database and relaxing it with the learned potential PET-OMat"}, "values": {"host_band_gap_eV": 0.94, "stable_charges": [2, 1, 0], "further_charges_may_be_stable": true, "transition_levels": [{"charges": "+2/+1", "above_valence_band_eV": 0.91, "below_conduction_band_eV": 0.04, "kind": "shallow donor"}, {"charges": "+1/0", "above_valence_band_eV": 0.94, "below_conduction_band_eV": 0.0, "kind": "shallow donor"}]}, "ground_state": {"method": "r²SCAN", "program": "our DFT code", "energy_above_hull_meV_per_atom": 16, "magnetic_order": "none"}, "notes_on_the_results": {"notes": ["VASP then ran HSE06 on two of the defect's structures and on the perfect cell, with the atoms held. Those are the states that were stable in r²SCAN or might become so, and the hybrid hasn't tested any other charge. The valence-band top is the perfect cell's highest level, moved by r²SCAN's step from its k-point to the true top, and the gap of 0.9 eV is HSE06's by our DFT code.", "As the Fermi level rises through the gap, the defect's charge goes from +2 to +1, then 0. (+2/+1) is shallow: no deeper state of its electron was found, and a hydrogen-like model with a calculated band mass of 0.088 free-electron masses binds it by roughly 0.037 eV. (+1/0) is shallow: no deeper state of its electron was found, and a hydrogen-like model with a calculated band mass of 0.088 free-electron masses binds it by under 0.01 eV. No negative state was found to be stable in the gap.", "Counting from the valence-band top, the study from r²SCAN's energies, in the same gap, has (+2/+1) shallow, about 0.037 eV from the conduction-band bottom by a hydrogen-like model; (+1/0) shallow, under 0.01 eV from the conduction-band bottom by a hydrogen-like model.", "At a charge of +2, it has 4 Se at 2.80 to 2.83 Å, where Ag had 4 Se at 2.65 Å.", "In HSE06 some of the charge is in a band at a charge of +1, so that state is left out.", "The 4f electrons of Nd are held in the core, so any band edge, level or trapping that they would bring is left out. No run was made at a negative charge, since the search stops where PBEsol shows no level of the defect's own for more electrons, so such a state isn't ruled out.", "These further numbers aren't settled. A state at a charge of +1 isn't counted, since some of the charge is in a band. If it is counted, then by HSE06's own states, at +2 and +1, (+2/+1) lies 0.40 eV inside the conduction band. The energy of so spread an electron depends on the cell. At its one k-point, the perfect crystal's lowest empty level lies 0.88 eV above the conduction-band bottom, and the electron gains up to 0.09 eV by exchange with itself."]}, "run_times": {"this_property": ["Our DFT code, r²SCAN single point (8 atoms, 50 k-points): 8 s on 4 vCPUs (AMD EPYC).", "Our DFT code, HSE06 single point with band energies (8 atoms, 147 k-points, bands at 1 k-point): 65 s on 16 vCPUs (AMD EPYC).", "Our DFT code, HSE06 single point (8 atoms, 147 k-points): 44 s on 16 vCPUs (AMD EPYC).", "Our DFT code, r²SCAN single point with band energies (8 atoms, 150 k-points, bands at 4 k-points): 10 s on 4 vCPUs (AMD EPYC).", "Our DFT code, r²SCAN DFPT permittivity and Born charges with their ground state (8 atoms, 50 k-points): 4.7 min on 4 vCPUs (AMD EPYC).", "Our DFT code, r²SCAN DFPT Γ-point phonons with their ground state (8 atoms, 50 k-points): 18 min on 4 vCPUs (AMD EPYC).", "pydefect, finite-size charge corrections, 6 runs: 2 to 3 s each on 4 vCPUs, summing to 13 s.", "Its runs, timed or not, include those on the perfect crystal, and the semilocal search for the defect's structures."]}}